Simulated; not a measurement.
{"formula": "SrCdBiH", "space_group": "P4/nmm", "property": "refractive index and optical absorption", "method": {"name": "r²SCAN by independent particles, moved to HSE06's gap, without excitons, local fields, phonons or spin–orbit coupling", "program": "dft", "known_error": "In our test on PbTe, whose gap spin–orbit coupling nearly closes, this method falsely made it a solar cell of 28% efficiency."}, "notes": ["If p, d or f levels of Bi form a band edge, spin–orbit coupling mixes them, which can brighten a weak or forbidden transition, though not one that parity forbids.", "The onsets share the error of HSE06's gap. In our tests on 56 compounds of Tl, Pb or Bi, HSE06 without spin–orbit coupling missed the measured gap by 0.5 eV on average, and was usually too wide.", "The remaining notes are on the crystal's structure and ground state.", "The ground state's two gaps alone don't show whether spin–orbit coupling has inverted the bands.", "Without spin–orbit coupling, the gap in r²SCAN of a compound of Pb, Bi or Po can be far wider than the real one, as it is in PbTe and Bi₂Te₃.", "With spin–orbit coupling a gap in r²SCAN is usually too narrow, unless the bands are inverted, so it needn't be nearer the real one than the gap without."], "caution": "Some of these results are doubtful; see the notes after them.", "structure": {"origin_choice": 2, "cell": {"a": 4.575, "c": 9.288}, "sites": [["Sr", "2c", 0.25, 0.25, 0.3734], ["Cd", "2a", 0.75, 0.25, 0], ["Bi", "2c", 0.25, 0.25, 0.7904], ["H", "2b", 0.75, 0.25, 0.5]], "relaxed_in": "r²SCAN", "starting_structure": "a calculated one, made by putting other elements into a structure from the Materials Project or the Crystallography Open Database and relaxing it with the learned potential PET-OMat"}, "values": {"refractive_index_at_long_wavelengths": 3.46, "electronic_permittivity": 12.0, "refractive_index_at_589_nm": 4.62, "refractive_index_at_589_nm_by_polarisation": {"across c": 4.57, "along c": 4.74}, "birefringence_at_long_wavelengths": 0.112, "birefringence_at_589_nm": 0.174, "abbe_number": null, "onset_of_direct_absorption_at_1_per_μm_eV": 1.47, "onset_above_band_gap_eV": 0.53, "onset_of_direct_absorption_at_10_per_μm_eV": 2.02, "direct_absorption_at_589_nm_per_μm": 13, "efficiency_of_an_ideal_solar_cell_0.5_μm_thick_by_direct_absorption_percent": 18.4}, "ground_state": {"method": "r²SCAN", "program": "dft", "energy_above_hull_meV_per_atom": 0, "magnetic_order": "none"}, "notes_on_the_results": {"notes": ["Spin–orbit coupling takes much of HSE06's gap, so this spectrum, which lacks it, may be far from the real one.", "Every transition is moved up by 0.26 eV, which makes the least direct gap 1.02 eV, as in HSE06. The band gap in HSE06 is 0.93 eV, and without phonons nothing is absorbed between the two.", "The transition across r²SCAN's least direct gap, at Z, is forbidden or nearly so: its Kane energy 2|p|²/m is under 0.01 eV. The first transition at that point whose mean Kane energy is 1 eV or more lies 0.38 eV higher.", "Direct absorption that is under 1 per μm, but can still matter in a thick piece, begins at the least direct gap of 1.02 eV.", "The polarisations' onsets lie close together: their spread, from where one reaches 1 per μm to where all do, is 0.05 eV.", "Up to 8 eV, the mean ε₂, smoothed by 0.1 eV, has a peak of 22 at 3.0 eV.", "Light of 589 nm lies above the direct gap, so the index there is the real part of a complex one, which we haven't tested and which can change fast with the wavelength. The mean index rises by 0.1276 from 656 to 486 nm, for an Abbe number of 28.4, which doesn't count, since the crystal absorbs at or near those wavelengths.", "Sunlight (AM1.5G) offers 51.7 mA/cm² above the band gap of 0.93 eV, of which a film 500 nm thick on a mirror, with no reflection at its front, absorbs 31.5 by direct transitions. With only the radiative loss of a perfect absorber with that gap, a film's efficiency would be 18.4%.", "Spin–orbit coupling, which is left out, narrows the least direct gap by 0.65 eV, and may move the onsets by as much. A solar cell's efficiency could be far from this one.", "Spin–orbit coupling may invert these bands, which would make this spectrum's edge false."]}, "run_times": {"this_property": ["HSE06 single point with band energies (8 atoms, 72 k-points, bands at 2 k-points): 13 s on 16 vCPUs (Intel Xeon).", "r²SCAN single point with independent-particle optics (8 atoms, 192 k-points, 48-point k-mesh for the optics, 93 bands, k·p interpolation between the k-points): 78 s on 4 vCPUs (Intel Xeon).", "r²SCAN single point with independent-particle optics (8 atoms, 192 k-points, 1 k-point for the optics, 23 empty bands): 12 s on 4 vCPUs (AMD EPYC).", "Together these used 9.5 vCPU-minutes."]}}